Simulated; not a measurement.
{"formula": "ThHSI", "space_group": "R3m", "property": "electric field gradients and quadrupole couplings", "method": {"name": "r²SCAN+rVV10", "program": "dft", "known_error": "In our tests on 74 crystals, 83 quadrupole couplings of various elements lay typically 10% from the measured ones, and within 25% four times in five, though small ones can be far off."}, "notes": ["The gradients are for atoms at rest. Vzz is the tensor's principal value of largest size. A coupling is the size of eQVzz/h, for the isotope's tabulated quadrupole moment Q (Stone, IAEA, INDC(NDS)-0833, 2021).", "Spin–orbit coupling is left out, which can move the gradients at and beside Th and I. In our tests it moved some heavy elements' by next to nothing, and Bi's in Bi₂Se₃ by over half.", "We haven't compared a gradient at Th with measurement, so the known error doesn't cover it.", "Our tests had no ²H.", "The remaining notes are on the crystal's structure and ground state.", "The gap in r²SCAN+rVV10 is typically 20 to 30% too narrow, by our tests."], "structure": {"cell": {"a": 4.061, "c": 21.045}, "sites": [["Th", "3a", 0, 0, 0], ["H", "3a", 0, 0, 0.343], ["S", "3a", 0, 0, 0.5949], ["I", "3a", 0, 0, 0.7756]], "relaxed_in": "r²SCAN+rVV10", "starting_structure": "a calculated one from the Alexandria database"}, "values": {"sites": {"Th": {"Vzz_1e21_V_per_m2": 26.2, "asymmetry": 0.0, "isotope": "229Th", "quadrupole_coupling_size_MHz": 1970, "highest_NQR_line_MHz": 591}, "H": {"Vzz_1e21_V_per_m2": -0.46, "asymmetry": 0.0, "isotope": "2H", "quadrupole_coupling_size_MHz": 0.032, "highest_NQR_line_MHz": 0.024}, "S": {"Vzz_1e21_V_per_m2": 0.61, "asymmetry": 0.0, "isotope": "33S", "quadrupole_coupling_size_MHz": 1.02, "highest_NQR_line_MHz": 0.512}, "I": {"Vzz_1e21_V_per_m2": 5.92, "asymmetry": 0.0, "Vzz_axis": "along c", "isotope": "127I", "quadrupole_coupling_size_MHz": 98.5, "highest_NQR_line_MHz": 29.6}}}, "ground_state": {"method": "r²SCAN+rVV10", "program": "dft", "energy_above_hull_meV_per_atom": 10, "magnetic_order": "none"}, "notes_on_the_results": {"notes": ["By Löwdin's projections, I's p orbital along the axis of Vzz holds 1.68 electrons, and the two across it 1.73 each on average. These counts move charge from anions to cations, so they compare only between sites with like neighbours, and to about 0.03 electron. In our tests an imbalance of under 0.2 electron followed the gradient poorly."]}, "run_times": {"this_property": ["r²SCAN+rVV10 single point with electric field gradients (4 atoms, 400 k-points): 11 s on 4 vCPUs (AMD EPYC).", "r²SCAN+rVV10 single point (4 atoms, 400 k-points): 8 s on 4 vCPUs (AMD EPYC).", "Together these used 76 vCPU-seconds."]}}